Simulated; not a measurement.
{"fragment": "cyclo[C(CHCH3)CHCHCHCHCH]", "formula": "C8H9", "face": "Mo(111)", "about": "Part of a network of reactions for the thermal atomic layer deposition of Mo on itself. The slab was cut from the crystal at rev-vdW-DF2's lattice (a = 3.149 Å), and is 9.7 Å thick, with its lowest 50% of atoms held. In rev-vdW-DF2 its surface energy is 8% above that of the lowest face that was tried, (110). In rev-vdW-DF2's tests of this slab with Cl, CO and an adatom, a finer k-mesh than the energies' moved an energy of adsorption by up to 0.03 eV (1.5%), a wider cell (where the site was the same) by 0.010 eV (0.6%), and more held layers by 0.06 eV (3.7%), where the percentages are of those energies' mean size.", "method": "Plane-wave PAW DFT. rev-vdW-DF2 made the structures and vibrations, from starts that learned potentials proposed, and r²SCAN+rVV10, optB88-vdW and RPBE are single points on those structures. optB88-vdW is close kin to rev-vdW-DF2, so their agreement shows little, and RPBE has no dispersion, so it binds large fragments too weakly. A star marks what is adsorbed. Each fragment is alone in its cell on a clean face, where a film that grows is crowded and rough. Energies are electronic, with no zero-point energy unless they say so. The slab is Mo84, with its lowest 42 atoms held, in a cell of 1.20 nm² by 27.5 Å, with a dipole correction. Its k-mesh is 2×2 shifted for structures and 3×3 shifted for energies, which are extrapolated from a Gaussian smearing of 0.2 eV. Each energy had a search for lower electronic states. rev-vdW-DF2's also tested for a magnet, and the other methods have spin only where it found one. Free molecules and solids were relaxed in rev-vdW-DF2 too, in cells and meshes of their own, and each method has one cutoff for them and the slab. Atoms count as bonded within 1.22 times the sum of their covalent radii plus 0.1 Å, and hollows of different stacking aren't told apart. Wavenumbers are with the slab held still, so by the reduced mass the stretch of a bond to one of its atoms is too low, by up to about half where that atom is much the lighter.", "search": "The learned potential PET-MAD relaxed 112 starts, which were made by docking it at random sites. It then tried 96 changes to the lowest. Another learned potential relaxed 144 more starts. DFT relaxed 5 of the proposed structures.", "known_errors": ["Against 9 binding energies of H, O and small molecules on Ru, Rh and Ir, derived from measurements, the mean absolute error was 0.33 eV (29% of the mean size) in rev-vdW-DF2, 0.49 (43%) in r²SCAN+rVV10, 0.33 (29%) in optB88-vdW and 0.29 (25%) in RPBE. In rev-vdW-DF2, all of them were too strong. RPBE's error is mostly that of NH₃ and two alkanes, which it binds too weakly or not at all. In rev-vdW-DF2, 7 differences between them of over 0.2 eV (0.61 on average) were 25% off, and 100% had the right sign. So rev-vdW-DF2 missed our pass mark (0.2 eV and 25%, with differences under 50% off and 85% right in sign). Trends between faces are barely tested. No measured case had a halogen, a precursor or a large ligand, or was on Mo or a compound.", "A random 75 early fragments were searched again, about three times as hard and from another seed. In rev-vdW-DF2 that found a state over 0.1 eV lower (3% of a mean formation energy) in 6 of them, by at most 0.8 eV. The larger ones among them had had about 50 to 65 starts on PET-MAD, where later ones have 112."], "first_starts_that_became_something_else_on_PET-MAD": {"cyclo[C(CHCH3)CCHCHCHCH]* + H*": 14, "cyclo[C(CHCH3)CHCCHCHCH]* + H*": 5, "cyclo[C(CHCH3)CHCHCCHCH]* + H*": 5, "[CH3][CH][C]1[CH][CH]2[CH][CH][CH]12*": 1}, "formation_energy_eV": {"reaction": "8 CH4(g) → cyclo[C(CHCH3)CHCHCHCHCH]* + 11.5 H2(g)", "rev-vdW-DF2": 5.49, "r²SCAN+rVV10": 6.26, "optB88-vdW": 5.51, "RPBE": 8.36, "range": "2.87 eV, 45% of their mean size (0.77 eV without RPBE)", "signs": "agree"}, "in_rev-vdW-DF2": {"bonded": "C to 2 Mo; H to 1 Mo; C to 1 Mo (×6)", "bonds_to_the_slab_Å": {"C5–Mo(s)": [2.31, 2.56], "H6–Mo(s)": [2.15], "C7–Mo(s)": [2.35], "C8–Mo(s)": [2.36], "C10–Mo(s)": [2.38], "C12–Mo(s)": [2.37], "C14–Mo(s)": [2.38], "C16–Mo(s)": [2.37]}, "own_bonds_Å": {"C1–C5": 1.53, "C5–C7": 1.48, "C7–C8": 1.43, "C8–C10": 1.42, "C10–C12": 1.42, "C12–C14": 1.42, "C7–C16": 1.43, "C14–C16": 1.41}, "bader_charge_e": -0.88, "bader_charges_e": {"C1": 0.01, "C5": -0.28, "C7": -0.11, "C8": -0.12, "C10": -0.12, "C12": -0.1, "C14": -0.12, "C16": -0.12}, "work_function_eV": {"clean": 4.27, "with_it": 3.73}, "d_band_centre_of_the_bonded_atoms_when_clean_eV": -0.13, "largest_move_of_a_slab_atom_Å": 0.27, "wavenumbers_cm-1": "82 96 121 185 211 227 264 267 286 358 397 419 473 546 594 623 739 750 795 832 854 887 919 961 981 992 1010 1052 1118 1136 1140 1149 1251 1292 1342 1369 1391 1394 1432 1443 1462 1487 2588 2738 2906 3010 3035 3058 3067 3075 3093", "poses_and_their_eV_above_it_on_the_structures_mesh": [["C to 2 Mo; H to 1 Mo; C to 1 Mo (×6)", 0.0], ["C to 1 Mo (×7); C to 2 Mo", 0.09], ["C to 2 Mo; C to 1 Mo (×4)", 0.31], ["C to 2 Mo; C to 1 Mo (×4)", 0.33], ["C to 2 Mo (×3); C to 1 Mo (×2); C to 3 Mo (×2); H to 1 Mo (×2)", 0.69]], "structure_Å": "C1 0.00 0.00 2.40; H2 -0.36 -1.04 2.19; H3 -0.10 0.10 3.49; H4 1.06 0.03 2.13; C5 -0.78 1.07 1.65; H6 -0.35 2.07 1.97; C7 -2.23 1.14 1.96; C8 -2.91 2.40 2.04; H9 -2.32 3.32 1.94; C10 -4.31 2.48 2.22; H11 -4.79 3.46 2.29; C12 -5.09 1.30 2.30; H13 -6.17 1.36 2.38; C14 -4.43 0.04 2.28; H15 -5.02 -0.87 2.40; C16 -3.03 -0.03 2.12; H17 -2.57 -1.02 2.06; Mo(s) -1.26 0.71 -0.59; Mo(s) 0.43 2.66 0.05; Mo(s) -3.87 1.18 0.27"}, "run_times": ["a search for a fragment's poses with the learned potential PET-MAD (101 atoms): 566 s on 16 vCPUs (Intel Xeon).", "relaxations with a learned potential, and not DFT (101 atoms): 28 s on one shared H100.", "rev-vdW-DF2 relaxation of a slab, 6 runs (84 to 101 atoms): 71 to 603 s each on 16 vCPUs (AMD EPYC, Intel Xeon).", "rev-vdW-DF2 single point on a slab, with a search for lower electronic states, 4 runs (84 to 101 atoms): 73 to 814 s each on 16 vCPUs (AMD EPYC, Intel Xeon).", "r²SCAN+rVV10 single point on a slab, with a search for lower electronic states, 2 runs (84 to 101 atoms): 220 to 361 s each on 16 vCPUs (AMD EPYC).", "optB88-vdW single point on a slab, with a search for lower electronic states, 2 runs (84 to 101 atoms): 70 to 94 s each on 16 vCPUs (AMD EPYC).", "RPBE single point on a slab, with a search for lower electronic states, 2 runs (84 to 101 atoms): 80 to 317 s each on 16 vCPUs (AMD EPYC, Intel Xeon).", "rev-vdW-DF2 force constants of an adsorbate by finite differences in the DFT code, 3 runs (101 atoms): 599 to 3,037 s each on 16 vCPUs (AMD EPYC, Intel Xeon)."]}